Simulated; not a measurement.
{"formula": "K2NaCeCl6", "space_group": "P2_1/c", "property": "effective masses", "method": {"name": "r²SCAN+U without spin–orbit coupling or phonons, as the bare bands' conductivity masses, averaged over each edge's carriers at 300 K", "program": "The DFT code and BoltzTraP2 26.3.1"}, "notes": ["A carrier's mass is the harmonic mean over directions.", "The distance to the next band is the least at one k-point, among the states within 0.1 eV of the edge.", "A density-of-states mass is that of one band with both spins which would hold as many carriers.", "The moments are held in their order, which a real crystal may have lost at 300 K. Another order, even of nearly the same energy, can halve or double a heavy mass.", "Values are capped at 50 mₑ. A heavier mass is only rough, and the interpolation's noise can make it far too light.", "These masses can depend strongly on the U, and with the same U two codes differed by a quarter in one of our tests. Real carriers in such a crystal may hop as small polarons, which are left out.", "Coordinates of k are in the reciprocal axes of the conventional cell.", "The remaining notes are on the crystal's structure and ground state.", "In our tests on UO₂, CeO₂ and CeF₃, the gap in r²SCAN+U was about 1 to 3 eV too narrow (against the measured gaps in Chen and Kaltsoyannis, J. Phys. Chem. C 126, 11426, 2022; Lukens et al., Chemical Science, 2023; and Itoh et al., Journal of Luminescence, 2009).", "r²SCAN+U can choose the wrong magnetic order, or give one to a crystal that really has none."], "caution": "Some of these results are doubtful; see the notes after them.", "structure": {"cell": {"a": 7.302, "b": 7.727, "c": 12.677, "beta": 123.94}, "sites": [["K", "4e", 0.2188, 0.0753, 0.7459], ["Na", "2a", 0, 0, 0], ["Ce", "2d", 0.5, 0, 0.5], ["Cl", "4e", 0.1391, 0.1949, 0.4444], ["Cl", "4e", 0.2497, 0.7022, 0.4401], ["Cl", "4e", 0.3641, 0.038, 0.2499]], "relaxed_in": "r²SCAN+U (U = 1 eV on Ce)", "starting_structure": "a calculated one from the Alexandria database"}, "values": {"electron_mass_mₑ": "over 50", "electron_masses_by_direction_mₑ": {"along b": "over 50", "at 14° from c": "over 50", "at 14° from the normal to the bc plane": "over 50"}, "electron_density_of_states_mass_mₑ": 32, "effective_density_of_conduction_states_at_300_K_per_cm3": 4.5e+21, "conduction_bottom_at": "zone-boundary point k = (0, 0.5, 0.5)", "distance_to_the_next_conduction_band_of_its_spin_eV": 0.0, "distance_to_the_conduction_bottom_of_the_other_spin_eV": 0.84, "hole_mass_mₑ": "over 50", "hole_masses_by_direction_mₑ": {"at 6° from a": "over 50", "across that direction": "over 50"}, "hole_density_of_states_mass_mₑ": 25, "effective_density_of_valence_states_at_300_K_per_cm3": 3.2e+21, "valence_top_at": "Γ", "distance_to_the_next_valence_band_of_its_spin_eV": 0.0, "distance_to_the_valence_top_of_the_other_spin_eV": 2.29}, "ground_state": {"method": "r²SCAN+U", "program": "dft", "energy_above_hull_meV_per_atom": 27, "magnetic_order": "ferromagnetic", "kind_of_order_is_decided_in_this_method": false}, "notes_on_the_results": {"notes": ["Electrons, whose edge lies at the zone-boundary point k = (0, 0.5, 0.5): 280 mₑ along b, 570 at 14° from c and 700 at 14° from the normal to the bc plane, with a harmonic mean of 450. Their density-of-states mass, that of one band with both spins which would hold as many carriers as all their valleys do, is 31.6 mₑ. Two bands of one spin meet at the edge, to within 5 meV. The other spin's edge lies about 0.84 eV higher.", "The valence band comes within 0.02 eV of its top at the zone-boundary point k = (0, 0.5, 0.5) too.", "Holes, whose edge lies at Γ: 28000 mₑ at 6° from a and over 100000 across that direction, with a harmonic mean of 63000. Their band comes within 0.02 eV of that edge at the zone-boundary point k = (0, 0.5, 0.5), where the gap counts as direct. Their density-of-states mass, that of one band with both spins which would hold as many carriers as all their valleys do, is 25.4 mₑ. Two bands of one spin meet at the edge, to within 5 meV. The other spin's edge lies about 2.29 eV lower.", "HSE06 puts the conduction bottom at zone-boundary point k = (0.5, 0, 0), so the electrons' masses may differ from these.", "HSE06 puts the valence top at zone-boundary point k = (0.5, 0, 0), so the holes' masses may differ from these.", "The gap of these bands, 2.17 eV, is well under HSE06's, 4.86, so their edges may be other states than the real ones, or have other shapes.", "The conduction band may be cerium's 4f, which r²SCAN misplaces.", "A check of the slopes at some points suggests that the interpolation makes the electrons about 14% too heavy.", "The remaining notes are on the crystal's structure and ground state.", "The magnetic order is undecided, since the lowest states are too close to rank with confidence. The spins lie 7.3 Å or more apart and hardly couple, so they would be paramagnetic at all but the lowest temperatures."], "on_the_method": {"known_error": "We have no test on magnets or on bands as narrow as its electrons' and holes', whose masses depend strongly on the functional and the U, and whose real carriers often hop as small polarons."}}, "run_times": {"this_property": ["r²SCAN+U single point with band energies, 4 runs (20 atoms, 72 k-points, spin-polarised): from 78 s (bands at 33 k-points) to 4.8 min (bands at 320 k-points) on 16 vCPUs (Intel Xeon), summing to 11 min.", "BoltzTraP2, band interpolation and Boltzmann transport (20 atoms, 8 bands, 33 irreducible k-points): 2 s on 4 vCPUs (Intel Xeon).", "Together these used 3.1 vCPU-hours."]}}